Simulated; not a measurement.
{"formula": "Ag5Al3", "space_group": "Pmm2", "property": "optical response and colour of a metal", "method": {"name": "r²SCAN", "program": "dft", "known_error": "In our tests on 21 metals, its reflectance near 633 nm missed the measured one by 4 percentage points in the median, but by 19 to 28 in copper, TiN and AuAl₂, and in an earlier test by 38 in VN."}, "notes": ["The spectrum is that of independent particles, without local fields or spin–orbit coupling. The free electrons' damping isn't calculated, but taken as 0.1 eV. The transitions between bands are smeared by 0.1 eV, and their lifetimes, which would smooth peaks and dips, are left out.", "A reflectance is a flat surface's at normal incidence, and the colour is that of its mirror reflection in daylight. They and ε are means over polarisations. The film is free-standing and has that mean ε, and the sunlight is AM1.5G. The sphere is far smaller than the wavelength, and a value for a range is a mean over photon energy.", "r²SCAN puts the filled d bands of Ag too high, so any transitions from them begin too low, in a true metal by some tenths of an eV.", "The lowest plasmon is taken as the first energy at which ε₁ rises through zero with an ε₂ under 2, or under 5 if that zero is sharp. The strongest peak of energy loss can lie far higher. Over 8 eV ε₁ often grazes zero, so the plasmon can be many eV wide, and another zero could have counted. Its energy hasn't been tested against measurement."], "values": {"unscreened_plasma_energy_of_free_electrons_eV": 7.32, "least_unscreened_plasma_energy_over_polarisations_eV": 6.61, "polarisation_of_plasmon_and_onset": "along a", "lowest_plasmon_eV": 9.31, "interband_onset_eV": null, "reflectance_percent": {"450 nm": 71, "550 nm": 76, "633 nm": 80, "650 nm": 80}, "permittivity_at_633_nm": {"ε1": -22, "ε2": 16}, "interband_ε2": {"0.5 eV": 77, "0.75 eV": 57, "1 eV": 47, "1.25 eV": 31, "1.5 eV": 25, "2 eV": 14, "3 eV": 8.0, "5 eV": 3.7}, "plasmonic_quality_−ε1/ε2_at_633_nm": 1.4, "colour_CIELAB": {"L*": 90, "a*": 1, "b*": 4, "C*": 4}, "sunlight_absorbed_by_an_opaque_piece_percent": 21, "daylight_through_a_10_nm_film_percent": 25, "width_of_hyperbolic_range_eV": 0.0, "absorption_of_a_small_sphere_in_water_um2_per_um3": {"400 to 700 nm": 14, "700 to 1350 nm": 2.4}, "mean_interband_ε2_from_800_to_2500_nm": 46}, "structure": {"cell": {"a": 3.941, "b": 5.944, "c": 5.65}, "sites": [["Ag", "1a", 0, 0, 0], ["Ag", "1a", 0, 0, 0.491], ["Ag", "1b", 0, 0.5, 0.0227], ["Ag", "2h", 0.5, 0.2571, 0.74], ["Al", "1b", 0, 0.5, 0.5109], ["Al", "2h", 0.5, 0.247, 0.2438]], "relaxed_in": "r²SCAN", "starting_structure": "a calculated one from the Alexandria database"}, "ground_state": {"method": "r²SCAN", "program": "dft", "energy_above_hull_meV_per_atom": 37, "magnetic_order": "none"}, "notes_on_the_results": {"notes": ["The free electrons' plasma energy is 7.32 eV (8.0 along a, 7.2 along b and 6.6 along c). The plasmon is given for light polarised along a, where the crystal conducts best. With the transitions between bands, the lowest plasmon lies at 9.31 eV, where that polarisation's ε₁ rises through zero and ε₂, with the free electrons' part, is 2.0.", "For light polarised along a, the ε₂ of the transitions between bands is already over 1 at 0.3 eV, the lowest energy that is looked at, so no onset is given. A clear window, in which it stays under 1 just above the plasmon, is looked for only where the plasmon lies under 5 eV.", "At 633 nm, by axis, ε is −21 + 13i along a, −26 + 13i along b and −18 + 22i along c. Depending on the polarisation, it reflects 81% along a, 85% along b and 73% along c, a contrast of 12 points.", "The absorption of a small sphere of it in water has no strong, clear peak between 0.5 and 5 eV, but rises to 140 μm² per μm³ by 5 eV. The sphere's plasmon needs ε₁ near −3.5 and a small ε₂.", "The remaining notes are on the crystal's structure and ground state.", "Another structure of this formula, one from Alexandria in space group C2/m, lies 16 meV per atom below the crystal."]}, "run_times": {"this_property": ["r²SCAN single point with independent-particle optics (8 atoms, 432 k-points, 216-point k-mesh for the optics, 94 bands, k·p interpolation between the k-points): 1.9 min on 4 vCPUs (Intel Xeon)."]}}